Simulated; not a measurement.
{"material": "amorphous Si₅₃Zn₁₈B₁₆Al₁₃ oxide", "nominal_atomic_percent": {"Al": 4.86, "B": 5.98, "O": 62.62, "Si": 19.81, "Zn": 6.73}, "how_its_cells_were_made": "The learned potential PET-MAD-S 1.6 cooled 6 melts of about 99 atoms (starting temperature 3800 to 4400 K) at 110 to 120 K/ps, with its pressure corrected to DFT's, to 45% of their starting temperature, and then to 300 K in a few ps. VASP, in r²SCAN+rVV10 without spin, then relaxed each glass's atoms and volume at 0 K. Springs kept the hot anions from pairing. So fast a quench leaves more disorder than a real glass has, and the composition may really crystallise or unmix.", "cell": "Number 4 of 6. One cell's values scatter about the glass's.", "atoms_in_the_cell": {"Al": 5, "B": 5, "O": 62, "Si": 20, "Zn": 7}, "structure": {"method": "A learned potential's quench, last relaxed in r²SCAN+rVV10 by our DFT code.", "cubic_cell_side_angstrom": 11.157, "positions_angstrom": {"Al": [[4.3, 10.89, 1.02], [10.05, 2.58, 2.6], [5.64, 4.89, 5.37], [9.92, 8.87, 5.82], [5.07, 8.03, 0.74]], "B": [[6.11, 6.5, 8.53], [9.87, 1.63, 6.76], [5.65, 8.79, 9.11], [1.01, 1.15, 3.51], [3.66, 4.2, 1.23]], "O": [[3.34, 7.43, 0.64], [9.72, 5.25, 7.78], [9.98, 3.85, 1.32], [5.94, 2.63, 2.37], [6.24, 9.23, 5.16], [4.64, 4.15, 6.69], [6.69, 0.59, 5.84], [5.16, 9.52, 1.52], [6.12, 6.54, 5.65], [7.34, 5.99, 8.74], [4.65, 7.6, 3.74], [7.31, 0.01, 3.49], [4.82, 8.47, 10.13], [9.17, 2.61, 6.16], [9.47, 5.01, 5.16], [0.82, 0.13, 2.6], [9.16, 7.37, 6.32], [2.85, 6.68, 5.4], [6.07, 7.85, 8.24], [7.11, 1.14, 9.18], [3.9, 0.78, 2.3], [4.38, 1.24, 7.79], [4.71, 2.14, 4.4], [7.41, 3.48, 0.43], [9.68, 1.12, 1.72], [4.96, 4.49, 0.85], [2.64, 4.9, 0.66], [6.49, 7.08, 0.91], [9.47, 1.22, 8.0], [4.98, 5.74, 8.72], [0.4, 2.35, 3.4], [9.07, 6.85, 1.83], [5.18, 0.6, 10.92], [2.16, 1.16, 9.52], [0.31, 0.11, 0.01], [7.97, 3.46, 8.53], [1.5, 9.72, 9.29], [10.83, 9.35, 7.27], [7.09, 5.1, 2.44], [8.73, 10.1, 5.52], [6.09, 10.1, 8.98], [3.46, 3.44, 8.92], [8.7, 2.9, 3.65], [1.92, 10.68, 6.89], [0.78, 6.78, 0.79], [2.55, 5.53, 7.72], [9.2, 4.93, 10.33], [9.32, 2.26, 10.36], [3.37, 3.27, 2.18], [2.01, 8.04, 7.48], [7.27, 7.57, 3.45], [2.48, 6.33, 2.85], [10.99, 1.1, 6.22], [1.85, 0.91, 4.61], [2.19, 2.09, 6.99], [7.65, 10.58, 0.02], [7.0, 3.78, 5.27], [4.46, 5.02, 4.08], [0.43, 6.17, 6.3], [2.81, 10.4, 0.13], [10.89, 8.51, 4.44], [9.91, 9.76, 1.67]], "Si": [[2.25, 6.36, 1.25], [8.54, 4.96, 8.8], [6.51, 0.01, 10.27], [7.47, 6.68, 2.12], [4.37, 2.18, 2.83], [3.92, 4.74, 8.03], [6.34, 3.98, 1.54], [7.29, 10.47, 4.98], [1.18, 9.43, 7.65], [6.07, 7.73, 4.56], [8.48, 2.0, 9.0], [8.62, 3.66, 5.07], [10.79, 11.1, 1.5], [3.6, 6.38, 4.0], [9.97, 6.03, 6.35], [1.66, 11.02, 10.35], [3.07, 1.94, 8.43], [8.97, 3.57, 0.08], [1.41, 0.87, 6.15], [1.92, 6.61, 6.68]], "Zn": [[4.15, 2.3, 6.11], [2.85, 8.6, 10.33], [10.36, 5.83, 0.89], [6.06, 0.34, 7.55], [6.78, 1.85, 4.17], [10.11, 8.24, 2.85], [8.06, 10.7, 1.82]]}}, "density": {"method": "The volume that VASP's r²SCAN+rVV10 gave after the learned potential's quench.", "known_error": "It was 4% from the measured density (root mean square) in 45 oxide glasses and dense films.", "g_per_cm3": 2.63}, "thermal_conductivity": {"method": "Calculated by the harmonic theory of Allen and Feldman, in r²SCAN+rVV10 without spin, by our plane-wave PAW DFT code. That relaxed the cell's atoms again at its volume, to 0.003 eV/Å, and found its force constants by perturbation theory, at 500 eV and Γ. They were interpolated to 4×4×4 wavevectors, with the long-ranged forces of the Born charges. A mode's diffusivity sums its couplings to the others by the heat flux, and we gave that sum's delta function a Gaussian's standard deviation of 1.5 meV, which is four spacings of the lower half of the modes. The modes have Bose–Einstein statistics, and the structure is frozen at every temperature. Anharmonicity, the long free paths of sound waves, any electrons' heat and a film's interfaces are left out.", "known_error": "It usually reads low, and it failed its check on films. For about 55 bulk oxide glasses at room temperature, it gave a median 0.8 of the measured value, and 0.65 to 1.1 for eight in ten. About a quarter of those were measured as diffusivities, which we multiplied by our own heat capacities. For 19 oxide and nitride films the median was 0.8 too, but that range was 0.5 to 1.6, and it predicted the changes between one laboratory's films no better than assuming none. In–Zn and In–Ga–Zn oxides read 0.45 to 0.75, and no oxide of Hf or Zr could be checked. Other temperatures are nearly unchecked, and the cold values can be much lower still, as Si₃N₄'s was at 100 K.", "at_300_k_w_per_m_k": 0.753, "along_x_y_and_z_at_300_k_w_per_m_k": [0.683, 0.837, 0.74], "by_temperature_w_per_m_k": {"100 K": 0.405, "150 K": 0.541, "200 K": 0.635, "250 K": 0.703, "300 K": 0.753, "400 K": 0.823, "500 K": 0.866, "600 K": 0.894}}, "dielectric_response": {"method": "Perturbation theory in r²SCAN+rVV10 by our DFT code, on a shifted 2×2×2 mesh, with the ions' part from the harmonic modes at Γ. One soft mode can dominate that part in a cell.", "known_error": "These weren't themselves checked against measurements. In 356 oxide cells both constants were a median 2% above those of a method in VASP, whose static constant erred by about 25% against measured oxides. That one was 1.6 to 1.8 times too high for five of nine films with much La or Zr, and only 0.4 to 0.6 of the four highest measured constants, those of Nb₂O₅, SrTa₂O₆, LaLuO₃ and a bismuth borate.", "electronic_dielectric_constant": 2.35, "static_dielectric_constant": 5.4, "mean_born_charges_e": {"Al": 2.58, "B": 2.28, "O": -1.64, "Si": 3.18, "Zn": 2.01}}, "run_times": ["r²SCAN+rVV10 relaxation, perturbation theory with a field and Allen–Feldman sums in our DFT code (99 atoms): 421 s on 16 vCPUs (AMD EPYC)."]}